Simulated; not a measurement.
{"step": "RhCl(CO)2* + H* → Rh(CO)2* + HCl*", "face": "MnP-type RhSi(011)", "about": "Part of a network of reactions for the thermal atomic layer deposition of RhSi on itself. The slab was cut from the crystal at rev-vdW-DF2's lattice (a = 5.570, b = 3.107, c = 6.393 Å), and is 7.0 Å thick, with its lowest 50% of atoms held and Si outermost. In rev-vdW-DF2 it had the lowest surface energy of 38 endings of 9 low-index faces that aren't polar, each in its smallest cell, at chemical potentials midway between those of the film's equilibria with its two neighbouring solids. In rev-vdW-DF2's tests of this slab with Cl, CO and an adatom, a finer k-mesh than the energies' moved an energy of adsorption by up to 0.02 eV (1.2%), and more held layers by 0.05 eV (3.8%), where the percentages are of those energies' mean size. The film is taken to be this form of the crystal, though it may grow in another, or be amorphous.", "method": "Plane-wave PAW DFT in our DFT code. rev-vdW-DF2 made the structures and vibrations, from starts that learned potentials proposed, and r²SCAN+rVV10, optB88-vdW and RPBE are single points on those structures. optB88-vdW is close kin to rev-vdW-DF2, so their agreement shows little, and RPBE has no dispersion, so it binds large fragments too weakly. A star marks what is adsorbed. Each fragment is alone in its cell on a clean face, where a film that grows is crowded and rough. Energies are electronic, with no zero-point energy unless they say so. The slab is Rh48Si48, with its lowest 48 atoms held, in a cell of 1.58 nm² by 25 Å, with a dipole correction. Its k-mesh is 2×2 shifted for structures and 2×2 shifted for energies, which are extrapolated from a Gaussian smearing of 0.2 eV. Each energy had a search for lower electronic states. rev-vdW-DF2's also tested for a magnet, and the other methods have spin only where it found one. Wavenumbers are with the slab held still, so by the reduced mass the stretch of a bond to one of its atoms is too low, by up to about half where that atom is much the lighter. Reactants and products are each at their lowest found, and apart, from runs that aren't among those timed here. For a metal complex that any cycle doses, a whole silane, H2, O2, O3 and N2O, that is only among the forms in which it lands from the gas. Atoms count as bonded within 1.22 times the sum of their covalent radii plus 0.1 Å, and hollows of different stacking aren't told apart.", "search": "The learned potential PET-MAD began 18 scans and 40 guesses with the bonds half made, and refined the lowest, which it also tried at 24 other places. Another learned potential climbed from 32 copies of the lowest tops. DFT tried 3 of the lowest paths, and a lower one may exist. Moves between sites and conformers are taken to be faster than the step. One calculator jumped between all these structures, which is the likely cause of any warning on its trajectory's energy.", "known_errors": ["Against 15 barriers of small molecules on Ru, Rh, Ir and NiAl, derived from measurements (three are those of functionals that match molecular beams, one of them RPBE), the mean absolute error was 0.41 eV (46% of the mean size) in rev-vdW-DF2, 0.50 (55%) in r²SCAN+rVV10, 0.35 (39%) in optB88-vdW and 0.16 (18%) in RPBE. On average rev-vdW-DF2 put the 7 from the gas 0.56 eV (77%) too low, the 5 splittings on the surface 0.29 eV (31%) too low and the 3 recombinations 0.28 eV (22%) too high. In rev-vdW-DF2, 29 differences between them of over 0.2 eV (0.87 on average) were 58% off, and 86% had the right sign. So rev-vdW-DF2 missed our pass mark (0.2 eV and 25%, with differences under 50% off and 85% right in sign). RPBE met it. Trends between faces are barely tested. No measured case had a halogen, a precursor or a large ligand, or was on Mo or a silicide.", "In all 26 whole reactions that were checked against tabulated enthalpies (of metal halides, carbonyls and RuO₄), all four methods put the way from the gaseous precursor to the film too far uphill, by a mean 1.6 to 1.9 eV a molecule (47% to 57% of the mean size). Their spread doesn't show this error, and how it's shared among the steps is unknown.", "A random 162 steps were searched again on PET-MAD alone, about three times as hard and from another seed. In rev-vdW-DF2 its top was over 0.1 eV lower (about 14% of a typical barrier) in 24, and that much higher in 11. Only 10 of the lower ones were converged saddles that lead to the products, and those were at most 0.5 eV lower.", "As a test of the program alone, VASP made r²SCAN+rVV10 single points on the same structures for 1099 steps of smaller fragments without spin. Its barriers differed from our DFT code's by a mean 0.004 eV (0.6% of their mean size), and by at most 0.03."], "outcome": "The top is a saddle that was converged on DFT's forces, with a negative curvature along its mode. DFT relaxations from its two sides gave the structures before and after it. Those could stop at 0.05 eV/Å, so either may be a shelf and no true minimum.", "top_above_the_reactants_eV": {"rev-vdW-DF2": 1.42, "r²SCAN+rVV10": 1.59, "optB88-vdW": 1.41, "RPBE": 0.98, "range": "0.61 eV, 45% of their mean size (0.18 eV without RPBE)"}, "reaction_energy_eV": {"rev-vdW-DF2": 0.68, "r²SCAN+rVV10": 0.82, "optB88-vdW": 0.67, "RPBE": 0.39, "range": "0.43 eV, 67% of their mean size (0.15 eV without RPBE)", "signs": "agree"}, "rates": {"about": "By transition-state theory, at kT/h over the highest in free energy of the top and the two sides, with no tunnelling, diffusion or count of equivalent paths. Where two fragments meet, a constant is per site, and is to be multiplied by both coverages. The adsorbate's atoms vibrate harmonically on a rigid slab, with imaginary modes and those under 50 cm⁻¹ raised to that, which understates the entropy of what is loosely bound.", "°C": [200, 300, 400], "forward": {"rev-vdW-DF2_zero_point_change_to_the_top_eV": -0.12, "rev-vdW-DF2_prefactor_over_the_top_at_300_°C_per_s": "3.5e+14", "log10_rate_constant_per_s": {"rev-vdW-DF2": [0.6, 3.1, 4.9], "r²SCAN+rVV10": [-1.2, 1.6, 3.6], "optB88-vdW": [0.7, 3.2, 5.0], "RPBE": [5.3, 7.0, 8.2], "range": [6.5, 5.4, 4.6], "range_without_RPBE": [1.9, 1.6, 1.4]}}, "backward": {"rev-vdW-DF2_zero_point_change_to_the_top_eV": -0.09, "rev-vdW-DF2_prefactor_over_the_top_at_300_°C_per_s": "2.7e+12", "log10_rate_constant_per_s": {"rev-vdW-DF2": [5.5, 6.7, 7.6], "r²SCAN+rVV10": [5.1, 6.4, 7.4], "optB88-vdW": [5.5, 6.8, 7.6], "RPBE": [7.1, 8.1, 8.7], "range": [2.0, 1.7, 1.3], "range_without_RPBE": [0.4, 0.4, 0.2]}}}, "in_rev-vdW-DF2": {"apart": {"RhCl(CO)2*": "Rh to 4 Rh and 2 Si; C to 1 Rh (×2); Cl to 1 Si", "H*": "H to 1 Si", "Rh(CO)2*": "Rh to 4 Rh and 2 Si", "HCl*": "no bond to the slab"}, "along_the_path": {"before": {"eV_against_the_top_on_the_structures_mesh": -1.27, "parting_Rh1–Cl6_Å": 2.64, "forming_Cl6–H7_Å": 3.2, "bonded": "Rh to 2 Rh and 2 Si; Cl to 1 Si; H to 2 Rh"}, "top": {"eV_against_the_top_on_the_structures_mesh": 0.0, "parting_Rh1–Cl6_Å": 3.3, "forming_Cl6–H7_Å": 1.51, "bonded": "Rh to 2 Rh and 2 Si; H to 1 Rh"}, "after": {"eV_against_the_top_on_the_structures_mesh": -0.32, "parting_Rh1–Cl6_Å": 5.1, "forming_Cl6–H7_Å": 1.34, "bonded": "Rh to 2 Rh and 2 Si"}}, "at_the_top": {"bonds_to_the_slab_Å": {"Rh1–Si(s)": [2.32, 2.5], "Rh1–Rh(s)": [2.78, 2.79], "H7–Rh(s)": [1.95]}, "own_bonds_Å": {"Rh1–C2": 1.91, "C2–O3": 1.15, "Rh1–C4": 1.92, "C4–O5": 1.15, "Cl6–H7": 1.51}, "bader_charge_e": -0.52, "bader_charges_e": {"Rh1": -0.04, "C2": 0.96, "O3": -1.11, "C4": 0.98, "O5": -1.1, "Cl6": -0.41, "H7": 0.21}, "work_function_eV": {"clean": 4.84, "with_it": 5.15}, "d_band_centre_of_the_bonded_atoms_when_clean_eV": -2.06, "largest_move_of_a_slab_atom_Å": 0.14, "wavenumbers_cm-1": "408i 28 35 39 48 59 81 95 128 170 297 301 346 375 415 423 448 525 763 1988 2022", "structure_Å": "Rh1 0.00 0.00 1.67; C2 -1.37 0.94 2.62; O3 -2.24 1.46 3.16; C4 0.78 -1.33 2.81; O5 1.21 -2.16 3.47; Cl6 2.80 1.53 2.50; H7 3.30 1.98 1.15; Rh(s) -0.80 0.91 -0.85; Rh(s) 1.19 -1.06 -0.61; Si(s) 1.42 1.25 0.04; Si(s) -1.10 -1.35 0.13; Rh(s) 3.35 2.46 -0.74"}}, "run_times": ["a search for a fragment's poses with the learned potential PET-MAD (102 atoms): 1,365 s on 16 vCPUs (AMD EPYC).", "a search for a step's saddles with the learned potential PET-MAD (103 atoms): 1,653 s on 16 vCPUs (Intel Xeon).", "rev-vdW-DF2 search for a saddle and its ends in our DFT code, with the learned potential PET-MAD choosing the steps, 2 runs (103 atoms): 736 to 19,070 s each on 16 vCPUs (AMD EPYC, Intel Xeon).", "rev-vdW-DF2 relaxation of a slab in our DFT code (96 atoms): 34 s on 16 vCPUs (AMD EPYC).", "rev-vdW-DF2 single point on a slab in our DFT code, with a search for lower electronic states, 3 runs (96 to 103 atoms): 30 to 323 s each on 16 vCPUs (AMD EPYC).", "r²SCAN+rVV10 single point on a slab in our DFT code, with a search for lower electronic states, 2 runs (96 to 103 atoms): 138 to 370 s each on 16 vCPUs (AMD EPYC, Intel Xeon).", "optB88-vdW single point on a slab in our DFT code, with a search for lower electronic states, 2 runs (96 to 103 atoms): 26 to 201 s each on 16 vCPUs (AMD EPYC, Intel Xeon).", "RPBE single point on a slab in our DFT code, with a search for lower electronic states, 2 runs (96 to 103 atoms): 19 to 46 s each on 16 vCPUs (AMD EPYC, Intel Xeon).", "searches for saddles and their ends with a learned potential, and not DFT (103 atoms): 24 s on one shared H100.", "rev-vdW-DF2 force constants of an adsorbate by finite differences in our DFT code, 2 runs (103 atoms): 477 to 1,492 s each on 16 vCPUs (AMD EPYC, Intel Xeon)."]}